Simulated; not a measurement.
{"formula": "Ag6PdF8", "space_group": "P-31m", "property": "band gap", "method": {"name": "HSE06, without phonons or spin–orbit coupling", "program": "dft", "known_error": "In our one test on a magnet of a 4d or 5d metal HSE06's gap was about 2 eV wider than the measured one, and in 44 magnetic insulators of 3d metals it missed by 0.7 eV on average."}, "notes": ["Whether the gap is direct is judged in the zone of the magnetic cell, which is twice as large as the crystal's primitive cell and folds its bands.", "The remaining notes are on the crystal's structure and ground state.", "r²SCAN can choose the wrong magnetic order, or give one to a crystal that really has none."], "structure": {"cell": {"a": 7.155, "c": 4.918}, "sites": [["Ag", "6k", 0.3949, 0, 0.2622], ["Pd", "1a", 0, 0, 0], ["F", "2d", "1/3", "2/3", 0.5], ["F", "6k", 0.2629, 0, 0.7752]], "relaxed_in": "r²SCAN", "starting_structure": "a calculated one from the Alexandria database"}, "values": {"band_gap_eV": 2.1, "gap_type": "indirect", "least_direct_gap_eV": 2.16}, "ground_state": {"method": "r²SCAN", "program": "dft", "energy_above_hull_meV_per_atom": 52, "band_gap_eV": 0.68, "magnetic_order": "antiferromagnetic"}, "notes_on_the_results": {"notes": ["The remaining notes are on the crystal's structure and ground state.", "The crystal's relaxation began in space group P-3 with 15 atoms in the primitive cell, and ended within 0.03 Å of the higher symmetry of space group P-31m."]}, "run_times": {"this_property": ["HSE06 single point with band energies (30 atoms, 18 k-points, bands at 2 k-points, spin-polarised): 53 s on 32 vCPUs (AMD EPYC)."]}}